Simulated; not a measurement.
{"material": "amorphous Si₈₁Zr₁₂B₇ oxynitride with 6% N", "family": "silicate glasses and oxynitrides", "design": {"base": "Si", "second": "Zr", "second_percent": 12, "third": "B", "third_percent": 7, "fourth": null, "fourth_percent": 0, "nitrogen": 6}, "nominal_atomic_percent": {"B": 2.41, "N": 3.94, "O": 61.67, "Si": 27.86, "Zr": 4.13}, "method": "One cell of this glass, which learned potentials quenched from the melt and DFT then relaxed. One cell's values scatter about the glass's. Springs kept the hot anions from pairing. So fast a quench leaves more disorder than a real glass has, and the composition may really crystallise or unmix. VASP then calculated the cells in r²SCAN+rVV10 at one k-point, without spin. A cell counts as relaxed if no force is over 0.15 eV/Å. A learned potential proposes how the ions follow a strain or a field, and directions in which it slides are pinned. That can leave one cell's modulus a fifth too high. The moduli are Voigt's averages, an upper bound. Neighbours are counted within 1.32 times the cation's usual distance to its three nearest anions, and their means are over the cations. The mean bond length averages each kind of bond's median. The formation energy is from the elements' crystals and molecules, whose runs had their own cutoff and k-meshes, with no correction. The electrons' responses are plain r²SCAN's. The spectrum is of independent electrons on a finer mesh, with the empty bands raised by HSE06's shift. Tauc's line is fitted where α is 30,000 to 200,000 per cm, and no gap is given where it ends well below the cells' lowest transitions. The index is at 633 nm, from ε∞ in a finite field, with that spectrum's dispersion.", "check_against_measurements": {"summary": "Against measurements on dense films and bulk glasses of oxides and oxynitrides, this method's mean error, and its root-mean-square error in a change, were: density 1% low and 5% (45 cases); Young's modulus 18% low and 21% (29 cases); index 1% high and 3% (34 cases); dielectric constant κ 3% low and 37% (76 cases); Tauc gap 13% low and 23% (31 cases, and 1 with no value). Over amorphous materials of all sorts, they were 1% high and 2% for 50 bond lengths, and 1% high and 13% for 53 coordination numbers. No formation energy or thermal conductivity was compared.", "properties": {"density": {"bar": "met", "least_change_taken_as_resolved": "12%"}, "Young's modulus": {"bar": "missed, with an error in a change of 21% (23% among films), against a bar of 11% and 64% for predicting no change", "least_change_taken_as_resolved": "26%"}, "refractive index": {"bar": "missed, with an error in a change of 4.1% among films, against a bar of 3.5% and 19% for predicting no change", "least_change_taken_as_resolved": "7%"}, "dielectric constant κ": {"bar": "missed, with an error in a change of 37% (45% among films), against a bar of 15% and 90% for predicting no change", "least_change_taken_as_resolved": "57%"}, "Tauc gap": {"bar": "missed, with an error in a change of 23%, against a bar of 9% and 39% for predicting no change", "least_change_taken_as_resolved": "26%"}, "mean bond length": {"bar": "missed, with an error in a change of 2.7% among films, against a bar of 2% and 22% for predicting no change", "least_change_taken_as_resolved": "4%"}, "mean coordination number": {"bar": "missed, with an error in a change of 13% (15% among films), against a bar of 10% and 69% for predicting no change", "least_change_taken_as_resolved": "17%"}}}, "atoms_in_the_cell": {"B": 2, "N": 4, "O": 61, "Si": 28, "Zr": 4}, "density_g_per_cm3": 2.526, "youngs_modulus_gpa": 73.676, "mean_coordination": 4.059, "mean_bond_length_angstrom": 1.671, "formation_energy_ev_per_atom": -2.909, "static_dielectric_constant": 4.682, "refractive_index": 1.558, "tauc_gap_ev": 5.653, "bulk_modulus_gpa": 39.44, "shear_modulus_gpa": 30.991, "electronic_dielectric_constant": 2.391, "hse06_gap_between_levels_at_gamma_ev": 5.158, "failures": [], "structure_from_the_learned_potential": {"cubic_cell_side_angstrom": 11.33, "positions_angstrom": {"B": [[7.41, 1.4, 3.076], [6.207, 7.844, 8.617]], "N": [[8.29, 9.858, 5.779], [10.796, 1.953, 8.27], [6.398, 8.975, 7.754], [5.399, 6.637, 8.214]], "O": [[5.608, 7.607, 0.976], [9.98, 4.321, 3.612], [8.408, 4.346, 1.52], [8.784, 5.623, 5.587], [5.25, 7.748, 5.646], [1.725, 1.601, 3.352], [8.927, 1.277, 10.067], [10.142, 7.484, 3.952], [5.769, 5.647, 10.69], [10.048, 4.622, 8.112], [7.622, 0.117, 7.956], [3.909, 1.44, 10.11], [0.543, 9.802, 4.86], [6.233, 1.984, 2.691], [0.688, 11.034, 7.063], [0.297, 9.027, 9.131], [3.964, 1.032, 2.012], [3.249, 5.687, 9.497], [6.728, 7.914, 9.893], [9.864, 3.26, 6.008], [3.231, 8.558, 1.07], [9.866, 7.053, 9.178], [3.109, 2.956, 5.155], [5.728, 10.822, 5.525], [4.449, 7.532, 3.23], [6.423, 1.689, 9.665], [8.207, 2.684, 7.991], [2.13, 1.436, 8.261], [11.086, 2.591, 10.988], [11.225, 0.064, 10.201], [0.189, 5.352, 5.296], [2.026, 10.563, 2.248], [1.754, 1.452, 0.738], [1.174, 7.954, 2.502], [6.174, 5.278, 6.028], [2.348, 10.609, 9.835], [7.516, 0.192, 3.67], [0.832, 9.366, 0.287], [8.005, 6.711, 0.517], [4.972, 3.798, 9.181], [0.627, 5.559, 9.691], [2.632, 0.19, 5.339], [1.58, 4.003, 1.321], [1.802, 4.337, 7.678], [6.535, 9.155, 3.734], [7.421, 4.08, 4.001], [2.734, 9.251, 6.449], [5.268, 2.839, 0.397], [4.012, 3.607, 2.505], [8.594, 2.079, 2.889], [10.446, 6.069, 1.439], [0.917, 2.063, 5.938], [9.497, 4.941, 10.595], [3.458, 5.93, 1.404], [4.23, 11.151, 8.112], [10.7, 8.017, 6.887], [6.902, 6.619, 3.93], [2.083, 3.443, 10.2], [3.607, 5.822, 6.198], [9.087, 9.404, 8.386], [2.034, 5.205, 3.525]], "Si": [[1.787, 9.11, 1.56], [7.828, 9.9, 7.477], [1.951, 4.742, 9.23], [10.338, 8.39, 8.417], [4.885, 2.365, 1.896], [7.785, 1.399, 8.907], [4.159, 7.379, 1.639], [0.777, 1.3, 7.395], [3.146, 0.477, 9.083], [1.65, 10.309, 5.918], [2.364, 0.794, 2.086], [10.371, 5.545, 9.391], [8.599, 3.683, 2.955], [7.319, 5.401, 4.91], [0.853, 10.102, 10.187], [2.816, 4.658, 2.196], [9.115, 5.552, 0.702], [2.16, 1.681, 4.91], [1.283, 2.889, 0.158], [10.521, 1.472, 9.929], [5.131, 2.485, 10.154], [6.566, 6.967, 11.187], [9.714, 3.12, 7.613], [7.051, 10.375, 4.701], [5.794, 7.782, 4.071], [5.075, 6.355, 6.55], [10.058, 4.663, 5.237], [4.849, 5.422, 9.379]], "Zr": [[0.155, 6.37, 3.071], [10.149, 8.904, 5.262], [2.157, 4.608, 5.741], [4.674, 9.801, 6.803]]}}, "structure_relaxed_by_dft": {"cubic_cell_side_angstrom": 11.316, "positions_angstrom": {"B": [[7.418, 1.397, 3.065], [6.203, 7.847, 8.608]], "N": [[8.272, 9.859, 5.773], [10.774, 1.946, 8.253], [6.387, 8.969, 7.736], [5.386, 6.642, 8.207]], "O": [[5.602, 7.605, 0.975], [9.984, 4.323, 3.605], [8.406, 4.335, 1.512], [8.775, 5.625, 5.58], [5.25, 7.74, 5.639], [1.735, 1.594, 3.358], [8.911, 1.28, 10.056], [10.123, 7.46, 3.946], [5.772, 5.647, 10.678], [10.044, 4.618, 8.084], [7.599, 0.132, 7.945], [3.897, 1.436, 10.104], [0.552, 9.789, 4.824], [6.249, 1.996, 2.679], [0.673, 11.001, 7.05], [0.297, 9.002, 9.123], [3.973, 1.029, 2.02], [3.24, 5.696, 9.505], [6.731, 7.913, 9.879], [9.845, 3.248, 5.985], [3.215, 8.539, 1.049], [9.84, 7.045, 9.134], [3.117, 2.944, 5.177], [5.71, 10.814, 5.511], [4.426, 7.535, 3.228], [6.411, 1.704, 9.666], [8.19, 2.697, 7.984], [2.115, 1.418, 8.257], [11.07, 2.587, 10.978], [11.217, 0.063, 10.176], [0.191, 5.355, 5.304], [2.035, 10.543, 2.256], [1.759, 1.444, 0.739], [1.179, 7.941, 2.517], [6.17, 5.271, 6.024], [2.35, 10.582, 9.831], [7.509, 0.185, 3.65], [0.812, 9.362, 0.302], [8.003, 6.71, 0.526], [4.947, 3.802, 9.169], [0.616, 5.56, 9.69], [2.642, 0.174, 5.352], [1.581, 3.992, 1.333], [1.798, 4.33, 7.677], [6.526, 9.145, 3.722], [7.427, 4.07, 3.996], [2.716, 9.202, 6.444], [5.239, 2.854, 0.401], [4.014, 3.6, 2.528], [8.61, 2.072, 2.88], [10.447, 6.053, 1.429], [0.912, 2.046, 5.927], [9.473, 4.934, 10.566], [3.463, 5.915, 1.403], [4.225, 11.132, 8.095], [10.698, 8.025, 6.856], [6.881, 6.601, 3.912], [2.082, 3.443, 10.193], [3.605, 5.813, 6.2], [9.08, 9.411, 8.37], [2.041, 5.194, 3.536]], "Si": [[1.78, 9.096, 1.563], [7.812, 9.902, 7.468], [1.944, 4.748, 9.228], [10.324, 8.388, 8.39], [4.89, 2.366, 1.904], [7.764, 1.411, 8.899], [4.15, 7.372, 1.633], [0.765, 1.286, 7.386], [3.143, 0.466, 9.075], [1.645, 10.277, 5.91], [2.372, 0.788, 2.088], [10.351, 5.543, 9.366], [8.605, 3.677, 2.947], [7.31, 5.394, 4.901], [0.851, 10.08, 10.178], [2.82, 4.649, 2.204], [9.108, 5.544, 0.694], [2.17, 1.668, 4.917], [1.283, 2.882, 0.164], [10.506, 1.47, 9.916], [5.111, 2.492, 10.144], [6.568, 6.971, 11.177], [9.699, 3.115, 7.594], [7.038, 10.367, 4.689], [5.781, 7.774, 4.059], [5.072, 6.35, 6.549], [10.051, 4.663, 5.236], [4.84, 5.427, 9.375]], "Zr": [[0.159, 6.349, 3.071], [10.133, 8.905, 5.23], [2.156, 4.599, 5.742], [4.657, 9.782, 6.782]]}}, "run_times": ["melt and quench on the learned potential PET-MAD-S 1.6 (with VASP's single points, to correct its pressure), 6 runs (96 to 99 atoms): 7,185 to 7,681 s each on 4 vCPUs (AMD EPYC).", "r²SCAN+rVV10 relaxation in VASP, 6 runs (96 to 99 atoms): 274 to 781 s each on 16 vCPUs (AMD EPYC).", "r²SCAN response to a field in VASP, 4 runs (96 to 99 atoms): 1,645 to 2,096 s each on 16 vCPUs (AMD EPYC).", "r²SCAN+rVV10 force constants in VASP, 4 runs (96 to 99 atoms): 411 to 1,701 s each on 16 vCPUs (AMD EPYC, Intel Xeon).", "r²SCAN+rVV10 elastic constants in VASP, 5 runs (96 to 99 atoms): 1,044 to 2,715 s each on 16 vCPUs (AMD EPYC).", "HSE06 levels in VASP, 4 runs (96 to 99 atoms): 157 to 325 s each on 16 vCPUs (AMD EPYC).", "r²SCAN optical spectrum in VASP, 4 runs (96 to 99 atoms): 441 to 871 s each on 16 vCPUs (AMD EPYC, Intel Xeon).", "r²SCAN response to a field in VASP (again, by damped steps, as the Born charges had missed their sum rule) (99 atoms): 2,972 s on 16 vCPUs (AMD EPYC).", "r²SCAN+rVV10 elastic constants in VASP, with no result: 1,237 s on 16 vCPUs (AMD EPYC)."]}